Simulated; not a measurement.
{"formula": "CaP", "space_group": "P-62m", "property": "point defect", "of": {"defect": "Si on P's site", "site": ["P", "2e", 0, 0, 0.3042]}, "method": {"name": "DD-RSH-CAM supercell at one k-point, with the atoms held where r²SCAN left them after a search in PBEsol, and corrected for its size", "program": "VASP 6.6.1, with our DFT code for the band gap and the permittivities, and pydefect 0.10.1 for the correction", "known_error": "Four deep acceptors' levels were 0.4 to 1.2 eV deeper than measured."}, "notes": ["VASP then ran DD-RSH-CAM on four of the defect's structures and on the perfect cell, with the atoms held. Those are the states that were stable in r²SCAN or might become so, and the hybrid hasn't tested any other charge. The valence-band top is the perfect cell's highest level, moved by r²SCAN's step from its k-point to the true top, and the gap of 1.2 eV is DD-RSH-CAM's by our DFT code. DD-RSH-CAM's share of exact exchange falls from 100% at short range to 14% at long range, which is the inverse of the crystal's electronic permittivity, and is half way between at 0.4 Å.", "Each charge's spin was chosen at a k-point that splits degenerate levels, and in PBEsol unless another came close there, so a higher one may be the true one. Only the nearest neighbours are listed, so longer bonds may be left out."], "values": {"host_band_gap_eV": 1.17, "stable_charges": [1, 0, -1], "transition_levels": [{"charges": "+1/0", "above_valence_band_eV": 0.29, "below_conduction_band_eV": 0.88}, {"charges": "0/-1", "above_valence_band_eV": 0.72, "below_conduction_band_eV": 0.45}]}, "structure": {"cell": {"a": 7.638, "c": 5.724}, "sites": [["Ca", "3f", 0.3083, 0, 0], ["Ca", "3g", 0.6428, 0, 0.5], ["P", "2e", 0, 0, 0.3042], ["P", "4h", "1/3", "2/3", 0.2007]], "relaxed_in": "r²SCAN", "starting_structure": "a calculated one from the Materials Project"}, "ground_state": {"method": "r²SCAN", "program": "our DFT code", "energy_above_hull_meV_per_atom": 0, "magnetic_order": "none"}, "notes_on_the_results": {"notes": ["Charges from +3 to −1 were calculated, in a supercell of 48 atoms whose images lie 9.5 Å apart. There, at one mean-value k-point, away from Γ, VASP relaxed 15 defect structures with PBEsol, and then, with r²SCAN, the best at each charge that the defect held. A relaxation stops, often at its first step in the second functional, once it is predicted to gain under 4 meV more in the first or 8 meV in the second, and that gain is counted. One that runs out of steps may have up to 50 meV left. The size correction (after Kumagai and Oba) uses a static permittivity of 10.0 to 15.3 by axis. Of two sites it is on the one that is lowest at a charge of −1, by 0.00 eV in PBEsol. Its other charges were started only there, and on another site its levels may differ.", "As the Fermi level rises through the gap, the defect's charge goes from +1 to 0, then −1. (+1/0) lies 0.29 eV above the valence-band top and 0.88 eV below the conduction-band bottom. (0/−1) lies 0.72 eV above the valence-band top and 0.45 eV below the conduction-band bottom.", "Counting from the valence-band top, the study from r²SCAN's energies, in HSE06's gap of 1.0 eV, has (+1/0) at 0.17 eV; (0/−1) at 0.58 eV. That puts (+1/0) 0.83 eV and (0/−1) 0.43 eV below HSE06's conduction-band bottom.", "At a charge of −1, it has 1 P at 2.28 Å, where P had 1 P at 2.24 Å. At a charge of 0, with one unpaired electron and 51% of the atoms' spin on one Si and one P, it has 1 P at 2.22 Å, where P had 1 P at 2.24 Å. At a charge of +1, with two unpaired electrons and 51% of the atoms' spin on one Si and one P, it has 1 P at 2.17 Å, where P had 1 P at 2.24 Å.", "The remaining notes are on the crystal's structure and ground state.", "At its size, the gap in r²SCAN is typically 20 to 40% too narrow, by our tests, and can be under half the real one."]}, "run_times": {"this_property": ["Our DFT code, r²SCAN DFPT permittivity and Born charges with their ground state (12 atoms, 96 k-points, 288-point k-mesh for the density and further k-points of its own for the field's response): 65 s on 16 vCPUs (AMD EPYC).", "Our DFT code, RPA@r²SCAN dielectric matrix at one q-point with its ground state (12 atoms, 2 k-points, 1,206 empty bands, 150 eV screening cutoff): 26 s on 16 vCPUs (Intel Xeon).", "Our DFT code, DD-RSH-CAM single point (12 atoms, 80 k-points): 1.9 min on 16 vCPUs (Intel Xeon).", "Our DFT code, DD-RSH-CAM's screened stand-in single point with band energies (12 atoms, 80 k-points, bands at 2 k-points): 2.0 min on 16 vCPUs (Intel Xeon).", "Our DFT code, r²SCAN single point (12 atoms, 36 k-points): 12 s on 4 vCPUs (Intel Xeon).", "Our DFT code, HSE06 single point with band energies (12 atoms, 80 k-points, bands at 2 k-points): 78 s on 16 vCPUs (Intel Xeon).", "Our DFT code, r²SCAN single point with band energies (12 atoms, 80 k-points, bands at 4 k-points): 11 s on 4 vCPUs (Intel Xeon).", "Our DFT code, r²SCAN DFPT Γ-point phonons, permittivity and Born charges with their ground state (12 atoms, 96 k-points, 288-point k-mesh for the density and further k-points of its own for the field's response): 81 s on 16 vCPUs (AMD EPYC).", "pydefect, finite-size charge corrections, 37 runs: 2 to 5 s each on 4 vCPUs (AMD EPYC), summing to 1.9 min.", "Its runs, timed or not, include those on the perfect crystal, and the semilocal search for the defect's structures."]}}